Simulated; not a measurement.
{"formula": "Sc3Al2B2", "space_group": "Cmmm", "property": "magnetic moments under pressure", "method": {"name": "r²SCAN, from cells of slightly less and more volume with the shape and atoms relaxed, at 0 K", "program": "dft", "known_error": "In our tests of r²SCAN on three strongly magnetic metals, the net moment's fall with pressure was within 12% of the measured one in two of them, but three times too small in YFe₂, and in 29 crystals whose d ln m/d ln V was 1 or more, another meta-GGA found no magnetic order in half, and typically differed by a factor of two in the rest."}, "caution": "The crystal's structure or ground state is in some doubt; see the notes after the results.", "structure": {"cell": {"a": 3.188, "b": 18.374, "c": 3.61}, "sites": [["Sc", "2a", 0, 0, 0], ["Sc", "4i", 0, 0.1803, 0], ["Al", "4j", 0, 0.4067, 0.5], ["B", "4j", 0, 0.2734, 0.5]], "relaxed_in": "r²SCAN", "starting_structure": "a calculated one, made by putting other elements into a structure from the Materials Project or the Crystallography Open Database and relaxing it with the learned potential PET-OMat"}, "values": {"log_moment_slope_with_log_volume": 3.73, "hydrostatic_bulk_modulus_GPa": 108}, "ground_state": {"method": "r²SCAN", "program": "dft", "energy_above_hull_meV_per_atom": 25, "magnetic_order": "antiferromagnetic"}, "notes_on_the_results": {"notes": ["With 2% less and more volume (steps of 0.02 in ln V), and the shape and atoms relaxed, in the same magnetic order, the pressure changes by +2.24 and −2.07 GPa, which is a bulk modulus of 108 GPa. Each 1% of volume changes a by 0.24%, b by 0.42% and c by 0.34%.", "The integral of the spin density's size, which is 0.05 μB per atom, changes by −7.57% when squeezed and by +7.33% when stretched, so d ln m/d ln V is 3.73.", "The remaining notes are on the crystal's structure and ground state.", "Only some starts reach its moments, and DFT often gives such a metal moments that the real one lacks, so this one's may not be real."]}, "run_times": {"this_property": ["r²SCAN relaxation in a fixed cell, 6 runs (14 atoms, 400 k-points, spin-polarised): from 15 s (1 step) to 24 s (3 steps) on 16 vCPUs (AMD EPYC), summing to 1.9 min."]}}